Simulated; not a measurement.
{"formula": "Ba2Pd6AuBi", "space_group": "R-3", "property": "electric field gradients and quadrupole couplings", "method": {"name": "r²SCAN", "program": "our DFT code", "known_error": "These runs use's own PAW data, which differ from the ground state's."}, "notes": ["Spin–orbit coupling is left out, which can move the gradients at and beside Au and Bi. In our tests it moved some heavy elements' by next to nothing, and Bi's in Bi₂Se₃ by over half."], "caution": "Some of these results are doubtful; see the notes after them.", "values": {"sites": {"Ba": {"Vzz_1e21_V_per_m2": -10.7, "asymmetry": 0.0, "isotope": "137Ba", "quadrupole_coupling_size_MHz": 60.8, "highest_NQR_line_MHz": 30.4}, "Pd": {"Vzz_1e21_V_per_m2": 9.86, "asymmetry": 0.22, "isotope": "105Pd", "quadrupole_coupling_size_MHz": 157, "highest_NQR_line_MHz": 46.7}, "Au": {"Vzz_1e21_V_per_m2": 44.2, "asymmetry": 0.0, "isotope": "197Au", "quadrupole_coupling_size_MHz": 584, "highest_NQR_line_MHz": 292}, "Bi": {"Vzz_1e21_V_per_m2": -23.1, "asymmetry": 0.0, "Vzz_axis": "along c", "isotope": "209Bi", "quadrupole_coupling_size_MHz": 236, "highest_NQR_line_MHz": 39.3}}}, "structure": {"cell": {"a": 7.08, "c": 16.123}, "sites": [["Ba", "6c", 0, 0, 0.1972], ["Pd", "18f", 0.0414, 0.2504, 0.6334], ["Au", "3a", 0, 0, 0], ["Bi", "3b", 0, 0, 0.5]], "relaxed_in": "r²SCAN", "starting_structure": "a calculated one from the Alexandria database"}, "ground_state": {"method": "r²SCAN", "program": "our DFT code", "energy_above_hull_meV_per_atom": 78, "magnetic_order": "none"}, "notes_on_the_results": {"notes": ["The gradients are for atoms at rest. Vzz is the tensor's principal value of largest size. A coupling is the size of eQVzz/h, for the isotope's tabulated quadrupole moment Q (Stone, IAEA, INDC(NDS)-0833, 2021, and for Bi arXiv:2503.19488).", "By Löwdin's projections in our DFT code, Bi's p orbital along the axis of Vzz holds 1.11 electrons, and the two across it 1.08 each on average. These counts move charge from anions to cations, so they compare only between sites with like neighbours, and to about 0.03 electron. In our tests an imbalance of under 0.2 electron followed the gradient poorly.", "The gradient at Pd is what is left of large parts that cancel. In our repeats of gradients over 0.3 × 10²¹ V/m² that passed our other checks, our DFT code's and VASP's sizes differed by over a quarter at 3 of 36 sites of Pd.", "The gradient at Au is less sure than the known error says. Those of linear gold(I) were 11 to 38% too small, and those of square-planar gold(III) up to 1.9 mm/s off, most of all where the measured one is near zero.", "At Ba, Pd and Au, a coarser mesh of k-points may change the gradient by up to a quarter, or by 0.04 × 10²¹ V/m² where it is small."]}, "run_times": {"this_property": ["Our DFT code, r²SCAN single point with electric field gradients (10 atoms, 12×12×12 k-mesh): 68 s on 16 vCPUs (Intel Xeon).", "Our DFT code, r²SCAN single point with electric field gradients on a coarser k-mesh as a check (10 atoms, 10×10×10 k-mesh): 2.2 min on 4 vCPUs (Intel Xeon).", "Our DFT code, r²SCAN single point (10 atoms, 432 k-points): 25 s on 16 vCPUs (Intel Xeon).", "Together these used 34 vCPU-minutes."]}}